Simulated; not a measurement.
{"title": "A matched pair for the selective deposition of Mo: MoO₂Br₂, with Hacac as the inhibitor, on Mo(110) and on Si₃N₄", "precursor": "MoO₂Br₂ [dibromodioxomolybdenum]", "inhibitor": "Hacac [acetylacetone (enol)]", "co-reactant": "H₂ [hydrogen]", "series": ["Selective deposition: each precursor, after Hacac [acetylacetone (enol)], on two surfaces. The first is bare Mo(110), and the second is amorphous Si₃N₄ with 4.3 NH₂ and 4.3 NH per nm²", "Selective deposition: MoO₂Br₂ [dibromodioxomolybdenum], after each inhibitor, on two surfaces. The first is bare Mo(110), and the second is amorphous Si₃N₄ with 4.3 NH₂ and 4.3 NH per nm²"], "method": "Plane-wave PAW DFT, on periodic slabs. Learned potentials quenched any glass and proposed the poses and paths, and r²SCAN+rVV10 refined the lowest, so it gives the structures, bond lengths and charges. The other functionals' energies are single points on those structures, with hybrids only where the slab has a gap. A lower pose or path may exist, and only a few sorts of first reaction were searched. On a layer those were up to three sorts at what is left of the surface, and one attack on the inhibitor.", "known_errors": "Such calculations failed our test of whether they predict a measured selectivity. A kinetic rule, which we fixed beforehand, turned their energies into a call of growth on one surface, on the other, or with no selectivity. It was right for 22 of 50 published cases (44%), where always saying “no selectivity” is right for 25. Of the 25 selective cases it got 6 and had 3 backwards, and it called 9 of the other 25 selective. Where all the functionals agreed it was right for 19 of 38. On 24 further cases it got 11, as does that same guess. This tests the slabs, the energies and that rule together, and says nothing of any one energy's accuracy. The simpler comparisons of rates that are given here weren't tested themselves, and neither they nor the methods' agreement should be read as a forecast of whether or where a film grows. Each surface is one small, ideal patch, which is taken to stay as it is. A rate is that of the most reactive site that was found, however scarce, so a face with few such sites can seem as reactive as one with many. Steps, grain boundaries, dirt, later reactions, the precursor's decomposition in the gas and the growth of nuclei are left out, so a ratio of first steps' rates isn't a film's selectivity. This method's transition states missed our check against measurements: r²SCAN+rVV10 put 18 of 19, mostly of small molecules on silicon and metals, lower against the gas than experiments do, and was off by 0.38 eV on average (76% of their mean size, or 3.7 decades in a rate at 250 °C), and rev-vdW-DF2 by 0.30 eV (59%). A second check judged r²SCAN+rVV10's mean errors by pass marks that we fixed beforehand. Its measurements are mostly of small molecules, and its desorptions mostly of weakly bound ones, near 200 K. The 55 free-energy barriers to desorption from metals were 22% off, mostly too high, which passes, but is no better than guessing one value for all (rev-vdW-DF2 was 30% off, mostly too low, and misses). Without Au and Ag r²SCAN+rVV10's error is 32%, which would miss. The 31 on bare oxides and graphite were 18% off, which passes (rev-vdW-DF2 was 29% off, and misses). The 20 prefactors of desorption were 1.5 decades off, mostly too high, which only just passes, but is no better than guessing one value for all. The 16 free-energy barriers to a first reaction on metals were 26% off, mostly too low, which misses (rev-vdW-DF2 was 26% off, mostly too low, and misses). The 14 free-energy barriers to a layer's decomposition on metals were 51% off, mostly too high, which misses, and is no better than guessing one value for all (rev-vdW-DF2 was 50% off, and misses). The worst was four times too high, in a perfect layer that left its fragments no free site, and 3 more layers gave no value. The 10 chances that a precursor reacts at a collision were 4.2 decades off, too high in 8, which misses, and is no better than guessing one value for all (rev-vdW-DF2 was 4.0 decades off, too high in 8, and misses). About half of those references are our estimates from the dose that saturates a face, whereas the calculation is for its best site. The 12 chances that H₂ or CH₄ reacts at a collision with a metal were 1.6 decades off, too high in 12, which passes (rev-vdW-DF2 was 1.0 decades off, too high in 10, and passes). The 43 full layers' densities were 27% off, which misses. On metals the outcome was right for 42 of 43 molecules that react on heating, and 18 of 27 that leave whole, which misses. Another 5 of its slowest cases hadn't ended. No rate was checked for a precursor of Mo, Ru or Hf, on a native oxide, or for any precursor on a layer. The Si₃N₄ slab isn't in its lowest form. The values here count from the slab as it was prepared, unless they say otherwise.", "definitions": "Energies are electronic ones, in eV, with no zero-point term. A binding energy, a top and a reaction energy count from the surface and the molecule apart, and are negative where they lie lower. A reaction's top is its highest saddle, or what stands in for one, and its products may lie higher still. Its barrier is that top above the whole molecule's bound state, as it's given. No barrier was searched between that state and the gas or a path's start, so the desorption barrier is taken as the binding's size. A reaction's values are those of the site where its path was followed, and its product may lie lower at another. A table of the fastest reaction's rates takes each method's own fastest at each temperature. But on a layer each reaction's way in from the gas was followed too, and gives the top where it's the harder step. A layer's loss counts from the intact layer, with any co-reactant apart. It's that of one of the better-held molecules, so a weaker one may go sooner, and the last ones later. A method that has no value for it is given r²SCAN+rVV10's in the fates. Those and the uptakes are a freshly dosed layer's, before any co-reactant. A star marks what is bound to the surface, and ·H a molecule or ligand that has taken up a hydrogen.", "rates": {"about": "Rates are by transition-state theory, from each named method's energies on r²SCAN+rVV10's structures, with a value for each temperature. The spread is the range of the methods' logarithms. rev-vdW-DF2 and optB88-vdW are close kin, so their agreement shows little. Gases are ideal, with their translation, rigid rotation, symmetry number and spin. Calculated vibrations are r²SCAN+rVV10's harmonic ones, of the whole molecule and of the surface's light atoms that it engages. A small imaginary one counts as real, and any under 50 cm⁻¹ is raised to that. Vibrations from the clean face are r²SCAN+rVV10's harmonic ones for the same sort of state without the inhibitor, so they leave out any entropy that crowding takes. Estimated vibrations come from a rule of ours, which turns a gas's rigid motions into soft vibrations and is fitted to calculated ones, so their prefactors are only typical ones. On 919 calculated states, most of them outside that fit, it misses the free energy's thermal part by 12% on average (about 13-fold in a rate at 280 °C), and by far more with bulky ligands, so it's shifted to match a like calculated state where there is one. Every site is taken to cover 0.2 nm², to match the calculated one, to ignore its neighbours and to trap each molecule that strikes it while it's empty. Desorption follows from that by detailed balance. “At once” marks a constant over kT/h, about 10¹³ s⁻¹, where this theory fails and no spread is given. A reaction's rate is how fast an unreacted site is converted for good, if that were its only reaction. A product can fall back until its by-product leaves, or until a further step uses it up, which is assumed to take a second. Only the time that a site spends unreacted is counted, so a rate can exceed that step's. A reaction with no barrier, whose product lies below the bound molecule, is taken straight from the gas, with no wait as that molecule, so its rate is an upper limit. A layer's group that leaves as a molecule counts as lost only once it's in the gas. An H atom that splits off an arriving molecule on a metal is assumed not to return. The rate includes the wait for a molecule, so it can't exceed the collisions, and methods that all reach that limit may still differ on the barrier. Tunnelling, other conformers and a weakly bound molecule's free gliding are left out, so the spread isn't the whole error. These are single steps on an ideal face, and not rates of growth.", "celsius": [250, 400, 550], "pressures_Pa": {"precursor": 10, "inhibitor": 100, "co-reactant": 100}}, "surfaces": {"Mo(110)": {"is": "bare Mo(110)", "work_function_eV": {"r²SCAN+rVV10": 4.74}}, "Si₃N₄": {"is": "amorphous Si₃N₄ with 4.3 NH₂ and 4.3 NH per nm²", "note": "This is one patch of 1.2 nm² of one glass, whose sites differ from each other and from other patches'. Its top has tetrahedra that share an edge, which may be unusually reactive.", "slab's_band_edges_from_the_vacuum_eV": {"r²SCAN+rVV10": {"highest_filled": -4.53, "lowest_empty": -0.76}, "HSE06-D3(BJ)": {"highest_filled": -5.15, "lowest_empty": -0.75}}}}, "precursor_on_the_clean_surfaces": {"Mo(110)": {"cell": "1.12 nm², 64 atoms before the gas, 3×3 k-points and 540 eV", "doubts": ["Some of these results are doubtful; see the notes after them."], "whole_molecule": {"held_by": "4 bonds between its Mo and the face's Mo, 5 bonds between its O and the face's Mo and 5 bonds between its Br and the face's Mo", "shortest_distances_Å": {"its Mo to the face's Mo": 2.29, "its O to the face's Mo": 2.05, "its Br to the face's Mo": 2.72}, "its_most_stretched_bond": "Mo–O, by 23%", "bader_charge_of_the_bound_molecule_e": -2.35, "binding_energy_eV": {"r²SCAN+rVV10": -5.66, "rev-vdW-DF2": -5.09, "optB88-vdW": -5.04, "spread": "0.62 eV (11%)"}, "vibrations": "calculated", "desorption": {"log10_prefactor_per_second_at_400_C": 18.0, "log10_rate_constant_per_second": {"r²SCAN+rVV10": [-35.5, -23.5, -16.0], "rev-vdW-DF2": [-30.0, -19.3, -12.5], "optB88-vdW": [-29.5, -18.9, -12.2], "spread": [6.0, 4.6, 3.8]}}}, "fastest_reaction_by_r²SCAN+rVV10_at_400_C": {"equation": "MoO₂Br₂ → MoBr* + O* + O* + Br*, in which further bonds part too", "doubts": ["Some of these results are doubtful; see the notes after them."], "sort": "scission of its Mo–Br bond", "bader_charge_of_the_gas's_atoms_at_its_end_e": -2.98, "reaction_energy_eV": {"r²SCAN+rVV10": -6.62, "rev-vdW-DF2": -5.99, "optB88-vdW": -5.91, "spread": "0.71 eV (11%)"}, "vibrations": "calculated", "notes_on_the_results": {"doubts": ["No barrier was found on the path to its product, so its rate is an upper limit.", "Bonds other than its own changed too, and the energies include that.", "Its reaction energy is that of a lower form of the product, to which no way was calculated."]}}, "other_reactions": [{"equation": "MoO₂Br₂ → MoOBr₂* + O*", "doubts": ["Some of these results are doubtful; see the notes after them."], "r²SCAN+rVV10": {"reaction_energy_eV": -6.07}, "notes_on_the_results": {"doubts": ["At 400 °C its product mostly falls back.", "Its saddle is DFT's version of a proposed path's top, and wasn't joined to the reactants and the product, so a higher one may lie on the way."]}}], "notes_on_the_results": {"doubts": ["The bound molecule has a bond far longer than in the gas (Mo–O, by 23%), so it's only loosely called whole."]}}, "Si₃N₄": {"cell": "1.16 nm², 105 atoms before the gas, 1×1 k-points and 540 eV", "whole_molecule": {"held_by": "1 bond between its Mo and the face's N and 2 hydrogen bonds between its O and the face's H", "shortest_distances_Å": {"its Mo to the face's N": 2.26, "its O to the face's H": 2.25}, "its_most_stretched_bond": "Mo–Br, by 6%", "bader_charge_of_the_bound_molecule_e": -0.24, "binding_energy_eV": {"r²SCAN+rVV10": -1.52, "rev-vdW-DF2": -1.35, "optB88-vdW": -1.52, "HSE06-D3(BJ)": -1.79, "spread": "0.44 eV (29%)"}, "vibrations": "calculated", "desorption": {"log10_prefactor_per_second_at_400_C": 17.8, "log10_rate_constant_per_second": {"r²SCAN+rVV10": [4.6, 7.6, 9.4], "rev-vdW-DF2": [6.3, 8.9, 10.5], "optB88-vdW": [4.6, 7.5, 9.4], "HSE06-D3(BJ)": [2.0, 5.5, 7.7], "spread": [4.3, 3.4, 2.8]}}}, "fastest_reaction_by_r²SCAN+rVV10_at_400_C": {"equation": "N–H* + MoO₂Br₂ → N–MoO₂Br* + HBr (one of its paths)", "sort": "exchange of its Br with the face's N–H", "lengths_at_its_top_Å": {"N–H, parting": 2.17, "Mo–Br, parting": 4.52, "Mo–N, forming": 2.0}, "reaction_energy_with_the_by_product_in_the_gas_eV": {"r²SCAN+rVV10": -0.35, "rev-vdW-DF2": -0.3, "optB88-vdW": -0.39, "HSE06-D3(BJ)": -0.64, "ωB97M-V": -0.5, "spread": "0.34 eV (97%)"}, "desorption_barrier_of_the_by_product_eV": {"r²SCAN+rVV10": 1.13, "rev-vdW-DF2": 1.03, "optB88-vdW": 1.08, "HSE06-D3(BJ)": 1.24, "ωB97M-V": 1.05, "spread": "0.21 eV (19%)"}, "vibrations": "calculated", "log10_prefactor_per_second_at_400_C": 13.8, "notes_on_the_results": {"doubts": ["Bonds other than its own changed too, and the energies include that.", "At its path's end the HBr has given its proton to another atom, so its desorption energy includes its forming again."]}}, "other_reactions": [{"equation": "N–H* + MoO₂Br₂ → N–MoOBr₂(OH)*", "no_result": "DFT followed it, but its top, its product or its rate was unsound, so its values are left out. As calculated it wasn't clearly faster than those that are given, though it might be."}, {"equation": "N–H* + MoO₂Br₂ → N–MoO₂Br* + HBr (one of its paths)", "r²SCAN+rVV10": {"reaction_energy_with_the_by_product_in_the_gas_eV": -0.06, "the_same_with_the_product_settled_to_a_lower_form_which_the_rates_do_not_use_eV": -0.19}, "notes_on_the_results": {"doubts": ["At its path's end the HBr has given its proton to another atom, so its desorption energy includes its forming again."]}}, {"equation": "MoO₂Br₂ → MoO₂Br₂*, with new covalent bonds", "doubts": ["Some of these results are doubtful; see the notes after them."], "r²SCAN+rVV10": {"reaction_energy_eV": -1.52}, "notes_on_the_results": {"doubts": ["At 400 °C its product mostly falls back.", "Its reaction energy is that of a lower form of the product, to which no way was calculated."]}}]}}, "inhibitor_on_the_clean_surfaces": {"Mo(110)": {"cell": "1.12 nm², 64 atoms before the gas, 3×3 k-points and 540 eV", "whole_molecule": {"held_by": "2 bonds between its O and the face's Mo and 6 bonds between its C and the face's Mo", "shortest_distances_Å": {"its O to the face's Mo": 2.04, "its C to the face's Mo": 2.22}, "its_most_stretched_bond": "C–O, by 10%", "bader_charge_of_the_bound_molecule_e": -1.25, "binding_energy_eV": {"r²SCAN+rVV10": -2.92, "rev-vdW-DF2": -2.55, "optB88-vdW": -2.43, "spread": "0.49 eV (17%)"}, "vibrations": "calculated", "desorption": {"log10_prefactor_per_second_at_400_C": 20.0, "log10_rate_constant_per_second": {"r²SCAN+rVV10": [-8.1, -1.8, 2.1], "rev-vdW-DF2": [-4.5, 1.0, 4.4], "optB88-vdW": [-3.3, 1.9, 5.2], "spread": [4.8, 3.7, 3.1]}}}, "fastest_reaction_by_r²SCAN+rVV10_at_400_C": {"equation": "Hacac → C₅H₇O₂* + H*, by C–H scission", "doubts": ["Some of these results are doubtful; see the notes after them."], "sort": "scission of one of its C–H bonds", "lengths_at_its_top_Å": {"C–H, parting": 1.49}, "bader_charge_of_the_gas's_atoms_at_its_end_e": -1.76, "vibrations": "calculated", "log10_prefactor_per_second_at_400_C": 13.3, "notes_on_the_results": {"doubts": ["Its reaction energy is that of a lower form of the product, to which no way was calculated."]}}, "other_reactions": [{"equation": "Hacac → acac* + H*, by O–H scission"}]}, "Si₃N₄": {"cell": "1.16 nm², 105 atoms before the gas, 1×1 k-points and 540 eV", "whole_molecule": {"held_by": "2 hydrogen bonds between its O and the face's H", "shortest_distances_Å": {"its O to the face's H": 2.11}, "bader_charge_of_the_bound_molecule_e": 0.0, "binding_energy_eV": {"r²SCAN+rVV10": -0.72, "rev-vdW-DF2": -0.67, "optB88-vdW": -0.85, "HSE06-D3(BJ)": -0.76, "ωB97M-V": -0.76, "spread": "0.18 eV (25%)"}, "vibrations": "calculated", "desorption": {"log10_prefactor_per_second_at_400_C": 17.1, "log10_rate_constant_per_second": {"r²SCAN+rVV10": [11.6, 12.8, "at once"], "rev-vdW-DF2": [12.0, "at once", "at once"], "optB88-vdW": [10.3, 11.9, 12.8], "HSE06-D3(BJ)": [11.2, 12.5, "at once"], "ωB97M-V": [11.1, 12.5, "at once"], "spread": [1.7, null, null]}}}, "fastest_reaction_by_r²SCAN+rVV10_at_400_C": {"equation": "NH₂* + Hacac → acac* + NH₃ (one of its paths)", "doubts": ["Its top is the highest structure on the lowest way through all that DFT's search calculated, and may be no true saddle.", "Some of these results are doubtful; see the notes after them."], "sort": "condensation of its O–H with the face's N–H group", "lengths_at_its_top_Å": {"O–H, parting": 1.83, "H–N, forming": 1.02, "Si–O, forming": 1.73}, "reaction_energy_with_the_by_product_in_the_gas_eV": {"r²SCAN+rVV10": -0.43, "rev-vdW-DF2": -0.37, "optB88-vdW": -0.56, "HSE06-D3(BJ)": -0.5, "ωB97M-V": -0.58, "spread": "0.21 eV (49%)"}, "vibrations": "calculated", "log10_prefactor_per_second_at_400_C": 11.9, "notes_on_the_results": {"doubts": ["An approximate top stands in for its transition state, so its rate is rough."]}}, "other_reactions": [{"equation": "Hacac → acac* + H*, by O–H scission, opening one of the face's Si–N bonds", "notes_on_the_results": {"doubts": ["At 400 °C its product mostly falls back."]}}, {"equation": "NH₂* + Hacac → acac* + NH₃ (one of its paths)", "r²SCAN+rVV10": {"reaction_energy_with_the_by_product_in_the_gas_eV": -0.04, "the_same_with_the_product_settled_to_a_lower_form_which_the_rates_do_not_use_eV": -0.2}}]}}, "inhibitor_layers": {"Mo(110)": {"form": "a layer of C₅H₇O₂ from Hacac, held by C–Mo and O–Mo bonds (Hacac → C₅H₇O₂* + ½ H₂)", "height_Å": 4.3, "bonds_to_the_face": {"C–Mo": {"for_each_molecule": 4.0, "mean_Å": 2.37}, "O–Mo": {"for_each_molecule": 4.6, "mean_Å": 2.19}}, "share_of_the_face_hidden_from_above": 0.97, "widest_opening_from_above_Å": 0.9, "widest_opening_with_one_missing_Å": 2.8, "energy_of_adding_the_first_eV": {"r²SCAN+rVV10": -3.29, "rev-vdW-DF2": -3.01, "optB88-vdW": -2.99, "spread": "0.30 eV (9%)"}, "loss_by_H₂": {"equation": "C₅H₇O₂* + H₂ → Hacac + H*", "doubts": ["Some of these results are doubtful; see the notes after them."], "reaction_energy_with_the_by_product_in_the_gas_eV": {"r²SCAN+rVV10": 1.3, "rev-vdW-DF2": 1.06, "optB88-vdW": 1.21, "spread": "0.24 eV (18%)"}, "vibrations": "calculated", "log10_rate_per_molecule_per_second": {"rev-vdW-DF2": [-3.8, -2.2, -1.1], "optB88-vdW": [-4.4, -2.6]}, "notes_on_the_results": {"doubts": ["The layer is crowded, in that its weakest molecule gains 2.1 eV less than a lone one in r²SCAN+rVV10. Any one molecule's loss can relieve that, so a fast loss may only thin the layer."]}}}, "Si₃N₄": {"form": "a layer of C₅H₇O₂ from Hacac, held by O–Si bonds, in place of some of the face's NH₂ (Hacac + NH₂* → C₅H₇O₂* + NH₃)", "molecules_in_the_cell": 4, "molecules_per_nm2": 3.4, "height_Å": 4.0, "bonds_to_the_face": {"O–Si": {"for_each_molecule": 1.0, "mean_Å": 1.68}}, "hydrogen_bonds": {"the face's N–H to its O": {"for_each_molecule": 1.0, "mean_Å": 2.02}}, "share_of_the_face_hidden_from_above": 0.93, "widest_opening_from_above_Å": 1.2, "widest_opening_with_one_missing_Å": 3.9, "face's_protons_left_in_the_cell": {"N–H": 7}, "energy_of_adding_the_first_eV": {"r²SCAN+rVV10": -0.43, "rev-vdW-DF2": -0.37, "optB88-vdW": -0.56, "HSE06-D3(BJ)": -0.5, "ωB97M-V": -0.58, "spread": "0.21 eV (49%)"}, "notes_on_the_results": {"doubts": ["By r²SCAN+rVV10 this form wouldn't be taken up in 100 s at 100 Pa and then stay for a second, between 100 and 300 °C, so the layer may not form."]}}}, "precursor_on_a_full_layer": {"Mo(110)": {"cell": "1.54 nm², with 158 atoms in the slab and its layer, 2×2 k-points and a cutoff of 540 eV", "doubts": ["Some of these results are doubtful; see the notes after them."], "whole_molecule": {"held_by": "the charge that it has traded with the surface, with no bond or hydrogen bond, going by distances", "shortest_distances_Å": {"its O to an inhibitor's H": 2.4}, "height_of_its_Mo_above_the_undisturbed_layer's_highest_heavy_atom_Å": 2.1, "bader_charge_of_the_bound_molecule_e": -0.53, "binding_energy_eV": {"r²SCAN+rVV10": -0.85, "rev-vdW-DF2": -0.7, "optB88-vdW": -0.88, "spread": "0.18 eV (21%)"}, "vibrations": "estimated", "desorption": {"log10_prefactor_per_second_at_400_C": 17.0, "log10_rate_constant_per_second": {"r²SCAN+rVV10": [10.1, 11.7, 12.6], "rev-vdW-DF2": [11.6, 12.8, "at once"], "optB88-vdW": [9.9, 11.5, 12.5], "spread": [1.7, 1.3, null]}}}, "notes_on_the_results": {"doubts": ["The whole precursor also has a lower state between the inhibitors. In r²SCAN+rVV10 it lies at -1.45 eV from the gas, and a held structure on that way in at -0.38. The rates don't wait in it, and so may be too high where it's cool.", "The bound precursor is partly or wholly an ion, with no bond to the face or the layer. Such ions repel, so this binding holds only for about one to a cell, and doesn't show that they would fill the sites. No hybrid checked that transfer of charge, which semilocal functionals tend to overstate."]}}, "Si₃N₄": "It isn't given here, since this layer isn't shown to stay at any of these temperatures, by any of the methods."}, "precursor_on_a_layer_with_one_molecule_missing": {"Mo(110)": {"cell": "1.54 nm², with 144 atoms in the slab and its layer, 2×2 k-points and a cutoff of 540 eV", "whole_molecule": {"held_by": "bonding of its Mo to the face's Mo, bonding of its O to the face's Mo and bonding of its Br to the face's Mo", "shortest_distances_Å": {"its Mo to the face's Mo": 2.52}, "height_of_its_Mo_above_the_undisturbed_layer's_highest_heavy_atom_Å": -1.4, "bader_charge_of_the_bound_molecule_e": -2.26, "binding_energy_eV": {"r²SCAN+rVV10": -4.72, "rev-vdW-DF2": -4.04, "optB88-vdW": -3.95, "spread": "0.77 eV (16%)"}, "vibrations": "estimated", "desorption": {"log10_prefactor_per_second_at_400_C": 18.2, "log10_rate_constant_per_second": {"r²SCAN+rVV10": [-26.2, -16.3, -10.0], "rev-vdW-DF2": [-19.6, -11.2, -5.8], "optB88-vdW": [-18.7, -10.5, -5.3], "spread": [7.5, 5.8, 4.7]}}}, "reactions": "No further reaction was searched, since in the learned potential the precursor reacts freely with the face itself. The products of scission of its Mo–Br bond didn't keep their bonds as DFT relaxed them."}, "Si₃N₄": "It isn't given here, since this layer isn't shown to stay at any of these temperatures, by any of the methods."}, "comparison": {"about": "These are calculated steps on ideal slabs, and no forecast of whether or where a film grows, even where the methods agree. A rule that we built on such steps called 22 of 50 published cases of selective deposition rightly (44%), where always saying “no selectivity” gets 25. What follows comes from the same states as the rates above. The precursor's uptake is how often an empty site gains it for at least a second. Where the bound molecule stays that long, every collision is assumed to count, less any that a calculated saddle before that state turns back. Otherwise it's the collisions times the chance of its likeliest reaction that leaves its central atom there. It has a range where a product can fall back or carry that atom off, or where the whole molecule, if it ignored its neighbours, would fill most sites but leaves within a second, as the further step that uses that state up takes a second or no time. Where r²SCAN+rVV10 has a by-product leave within that second, its calculated exit is the further step, and gives no range. By our own criterion the inhibitor stays where a lone molecule takes the layer's form within 100 s at 100 Pa, and then can't return to the gas within a second. A form that loses an H to a metal, or an acidic one to a bare metallic nitride's N or a metal's adsorbed O (whose hop to the metal is assumed), stays instead unless it's over 0.2 eV uphill in free energy, with that H adsorbed or gone as H₂ at 0.1 Pa, and always where we lack the H's energy. The layer is then taken to be complete, unless heat removes one of its molecules, or takes one over the top of a scission on a metal (other than a β hydrogen's), within a second, which may only thin it, and the precursor then has no rate. Nor has it where a form that wouldn't last crosses such a top, or loses one of two fragments other than H, sooner than it returns to the gas. Otherwise, where no form stays the surface is taken to be clean, though a few molecules may still break there, and where only another form does, whose layer wasn't calculated, the precursor has no rate. A layer is full by our own cut-off on what a further molecule gains, and a missing molecule's site is as it was before the inhibitor came. Further bonds, cross-links and reactions of a molecule's leftover ligands are left out, and only a few sorts of loss were searched. A form that has given off a by-product is assumed not to return, though on a hydroxylated oxide it might, by taking a neighbouring OH's proton.", "the_inhibitor's_fate": {"Mo(110)": {"note": "These leave out its decomposition, which has no calculated rate.", "r²SCAN+rVV10": ["stays unless it decomposes", "stays unless it decomposes", "stays unless it decomposes"], "rev-vdW-DF2": ["stays unless it decomposes", "stays unless it decomposes", "stays but may not fill its layer"], "optB88-vdW": ["stays unless it decomposes", "stays unless it decomposes", "stays unless it decomposes"]}, "Si₃N₄": {"r²SCAN+rVV10": ["reacts too slowly to stay", "reacts too slowly to stay", "reacts too slowly to stay"], "rev-vdW-DF2": ["reacts too slowly to stay", "reacts too slowly to stay", "reacts too slowly to stay"], "optB88-vdW": ["reacts too slowly to stay", "reacts too slowly to stay", "reacts too slowly to stay"], "HSE06-D3(BJ)": ["reacts too slowly to stay", "reacts too slowly to stay", "reacts too slowly to stay"], "ωB97M-V": ["reacts too slowly to stay", "reacts too slowly to stay", "reacts too slowly to stay"]}}, "log10_of_the_precursor's_uptake_on_Mo(110)_over_that_on_Si₃N₄": {"without the inhibitor": {"r²SCAN+rVV10": [0.0, 0.0, 0.2], "rev-vdW-DF2": [0.0, 0.1, 0.3], "optB88-vdW": [0.0, 0.0, 0.1], "spread": [0.0, 0.1, 0.2]}}, "at_400_C": {"without the inhibitor": "By r²SCAN+rVV10, on Mo(110) the precursor binds by 5.7 eV and stays, and is assumed to be taken up at every collision, which is an upper limit, as any barrier on its way in is left out. On Mo(110) its bound state already has a bond far longer than in the gas, and so is partly reacted. On Si₃N₄ the precursor is taken up by reacting (N–H* + MoO₂Br₂ → N–MoO₂Br* + HBr (one of its paths)), at about 10^4 s⁻¹. Its calculated uptake is within tenfold on the two by all 3 methods. It's over 1 s⁻¹ on both by all 3 methods."}}, "run_times": {"about": "Measured hours of all the calculations that this pair draws on, most of which other records share. A card is a GPU.", "programs": ["dft", "dft", "PET-MAD-S 1.6.0", "simple-dftd3 1.7"], "r²SCAN+rVV10": {"core_hours": 1476.25, "card_hours": 0.01}, "rev-vdW-DF2": {"core_hours": 143.04}, "optB88-vdW": {"core_hours": 150.26}, "HSE06-D3(BJ)": {"core_hours": 6.57, "card_hours": 0.17}, "ωB97M-V": {"core_hours": 10.75, "card_hours": 0.23}, "searches, and other runs": {"core_hours": 488.36, "card_hours": 0.26}}}